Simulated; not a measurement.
{"formula": "La4Y15Sc", "space_group": "P4/mmm", "property": "orbital make-up of the electronic states", "method": {"name": "r²SCAN, with Löwdin's projections of the states", "program": "our DFT code", "known_error": "In our tests on 61 crystals, our DFT code and VASP agreed within 0.05 eV on a centre and 1 point on a share nine times in ten, but another choice of orbitals often changes a share by 10 to 60% of itself, and typically moves a centre by 0.1 eV, or by 0.3 for an early metal's d and 0.7 for a metal's p."}, "notes": ["Our DFT code projects the states on free atoms' orbitals, made orthogonal by Löwdin's method, and our own script averages over energy, so counts and shares are approximate.", "A shell's centre is the mean energy of the middle 80% of its filled states, over all its element's atoms, and its marks are the means around their 10% and 90% points. Its count includes its share of the bonds, so a formally empty shell has one too.", "Energies are from the Fermi level, and states are counted down to −12 eV, or −17 for La 5d, Y 4d and Sc 3d. A shell may have gaps between its marks, so its centre is a mean and needn't be a level. Weight in a distant band can pull a mark far out, and the centre too.", "Densities of states are of both spins, and are converged to about 5%, except beside narrow peaks and in dips. Those at the Fermi level are averaged over about 0.1 eV, so beside a steep edge they take in its tail.", "The rest of the states lies in shells that aren't named, such as most elements' outer s, or in no orbital, as between the atoms. Most metals' empty p shells aren't projected on, so their neighbours' counts and shares take in part of that weight.", "The d shells of La, Y and Sc are wide enough to take in part of the neighbours' states, so their weight in the filled states and at the Fermi level can be too high.", "The f shell of La is empty in the free atom, so its count is mixed in from other states, and its weight in the filled states and at the Fermi level depends much on the projection.", "The remaining notes are on the crystal's structure and ground state.", "r²SCAN can give a metal moments that are too large, or that the real one lacks, and can choose the wrong order."], "caution": "The crystal's structure or ground state is in some doubt; see the notes after the results.", "structure": {"cell": {"a": 5.105, "c": 26.16}, "sites": [["La", "2g", 0, 0, 0.1956], ["La", "2g", 0, 0, 0.3985], ["Y", "1c", 0.5, 0.5, 0], ["Y", "2e", 0, 0.5, 0.5], ["Y", "2h", 0.5, 0.5, 0.1947], ["Y", "2h", 0.5, 0.5, 0.3983], ["Y", "4i", 0, 0.5, 0.094], ["Y", "4i", 0, 0.5, 0.2968], ["Sc", "1a", 0, 0, 0]], "relaxed_in": "r²SCAN", "starting_structure": "a calculated one from the Alexandria database"}, "values": {"filled_shells": {"La 5d": {"electrons_per_atom": 2.6, "centre_eV": -1.07, "lower_mark_eV": -2.1, "upper_mark_eV": -0.3}, "La 4f": {"electrons_per_atom": 0.1, "centre_eV": -0.62, "lower_mark_eV": -1.4, "upper_mark_eV": -0.1}, "Y 4d": {"electrons_per_atom": 2.0, "centre_eV": -0.95, "lower_mark_eV": -2.0, "upper_mark_eV": -0.3}, "Sc 3d": {"electrons_per_atom": 1.7, "centre_eV": -0.71, "lower_mark_eV": -1.8, "upper_mark_eV": -0.1}}, "states_at_the_fermi_level_per_eV_per_atom": 0.74, "mean_states_per_eV_per_atom_in_ranges_from_the_fermi_level": {"−1.5 to 0 eV": 1.24, "−0.3 to 0 eV": 0.85, "0 to 0.3 eV": 0.96, "0 to 1.5 eV": 1.57}, "shares_at_the_fermi_level_percent": {"Y 4d": 64, "La 5d": 18, "Sc 3d": 6, "La 4f": 2, "the rest": 10}, "states_at_the_fermi_level_per_eV_per_atom_of_its_element": {"La 5d": 0.66, "La 4f": 0.083, "Y 4d": 0.63, "Sc 3d": 0.88}}, "ground_state": {"method": "r²SCAN", "program": "our DFT code", "energy_above_hull_meV_per_atom": 36, "magnetic_order": "antiferromagnetic"}, "notes_on_the_results": {"notes": ["Within 1.5 eV of the Fermi level the density of states, per eV and atom and averaged over about 0.1 eV, is highest (2.14) at +1.30 eV. Within 1.5 eV of the Fermi level it is lowest (0.74) at the Fermi level.", "The remaining notes are on the crystal's structure and ground state.", "In its magnetic order, a distortion shifts atoms by up to 0.05 Å, which is averaged out in the structure that is given."]}, "run_times": {"this_property": ["Our DFT code, r²SCAN single point with density of states, with its SCF unconverged (40 atoms, 75 k-points, 243-point k-mesh for the density of states, spin-polarised): 60 min on 16 vCPUs (AMD EPYC).", "Our DFT code, r²SCAN single point with density of states (40 atoms, 75 k-points, 243-point k-mesh for the density of states, spin-polarised): 67 min on 32 vCPUs (Intel Xeon).", "Together these used 52 vCPU-hours."]}}